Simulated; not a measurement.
{"formula": "Ba3Nb2O2(PO4)4", "space_group": "P-1", "property": "large polarons", "method": {"name": "r²SCAN, by Fröhlich's model and Feynman's solution of it, from the band masses, the Born charges and the vibrations at Γ", "program": "dft", "known_error": "In our tests on six simple semiconductors and halides, the electrons' coupling lay within 20% of the value that follows from measurements in five (listed by Devreese, arXiv:cond-mat/0004497) and was half of it in CuCl (whose measured phonon we took from memory), and holes, edges of d or f bands and compounds of Pb, Bi or Po weren't tested."}, "notes": ["Masses are in electron masses, at the polar phonons' energy from each band edge, and α is the Fröhlich coupling. The model leaves out short-range forces, which can trap a carrier whatever its α.", "Here k is in the reciprocal vectors of the cell that is given.", "The remaining notes are on the crystal's structure and ground state.", "In a wide-gap oxide of Ti, V, Nb, Ta, Mo or W, the gap in r²SCAN is typically 0 to 15% below the measured edge of absorption, by our tests."], "caution": "Some of these results are doubtful; see the notes after them.", "values": {"electron_frohlich_coupling": null, "electron_polaron_binding_meV": null, "electron_polaron_mass_m_e": null, "hole_frohlich_coupling": 7.42, "hole_polaron_binding_meV": null, "hole_polaron_mass_m_e": null, "mean_longitudinal_polar_phonon_meV": 52}, "structure": {"cell": {"a": 4.943, "b": 8.986, "c": 9.564, "alpha": 87.42, "beta": 79.97, "gamma": 78.92}, "sites": [["Ba", "1a", 0, 0, 0], ["Ba", "2i", 0.5056, 0.7706, 0.4067], ["Nb", "2i", 0.2339, 0.6162, 0.7714], ["P", "2i", 0.2034, 0.6306, 0.1396], ["P", "2i", 0.3188, 0.1232, 0.2793], ["O", "2i", 0.034, 0.7525, 0.2406], ["O", "2i", 0.0462, 0.1871, 0.2169], ["O", "2i", 0.0652, 0.4902, 0.1396], ["O", "2i", 0.249, 0.0676, 0.4304], ["O", "2i", 0.232, 0.5691, 0.5956], ["O", "2i", 0.2558, 0.6919, 0.9878], ["O", "2i", 0.4677, 0.2608, 0.2865], ["O", "2i", 0.4881, 0.5718, 0.1913], ["O", "2i", 0.4935, 0.0011, 0.1797]], "relaxed_in": "r²SCAN", "starting_structure": "a measured one from the Crystallography Open Database"}, "ground_state": {"method": "r²SCAN", "program": "dft", "energy_above_hull_meV_per_atom": 0, "magnetic_order": "none"}, "notes_on_the_results": {"notes": ["ε∞ is 3.01 and ε₀ is 10.5, and 1/ε∞ − 1/ε₀, as a mean over directions, is 0.236. The longitudinal polar modes that screen most lie between 17 and 143 meV. One mean stands for them only roughly.", "Electrons, at the zone-boundary point k = (0, 0, 0.5): their bands are flat in some direction, so they have no mass, and the model doesn't apply.", "Holes, at the zone-boundary point k = (0, 0.5, 0): the conductivity mass is 2.9, and α uses ⟨√m⟩² = 3.3. Summed over the polar modes, α is 7.42, and with a mean phonon of 53 meV the length √(ħ/2mω) is 4.7 Å. The polaron is bound by 460 meV, and its mass is 160. With the band's anisotropy, the coupling is taken to add to the polaron's mass as α = 8.78 would in a round band. By direction and band, the masses run from about 1.8 to 9.5 or more, so one mass stands for them only roughly. The polaron's binding and mass count as no value, since so strongly coupled a carrier may well trap itself and hop, which a large polaron's model doesn't describe. Another valley at the zone-boundary point k = (0.5, 0.5, 0), 0.11 eV further from the gap, is left out."]}, "run_times": {"this_property": ["r²SCAN DFPT Γ-point phonons, permittivity and Born charges with their ground state (27 atoms, 24 k-points, further k-points of its own for the field's response): 68 s on 16 vCPUs (AMD EPYC).", "r²SCAN single point with band energies, 5 runs (27 atoms, 24 k-points): from 8 s (bands at 22 k-points) to 28 s (bands at 189 k-points) on 16 vCPUs (AMD EPYC), summing to 86 s.", "Together these used 41 vCPU-minutes."]}}